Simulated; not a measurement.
{"material": "amorphous Ta₀.₆Nb₀.₄O₁.₅₂N₀.₆₅ on GaN", "family": "amorphous insulators on GaN and silicon carbide", "design": {"channel": "GaN", "host": "Ta", "guest": "Nb", "share": 0.4, "nitrogen": 0.3}, "what": "one periodic stack of amorphous Ta₀.₆Nb₀.₄O₁.₅₂N₀.₆₅ and GaN(0001), with two interfaces", "formula": "Ga120Nb14Ta21H18N145O59", "method": "Quenched from the melt with the learned potential PET-MAD, and partly relaxed in r²SCAN with the channel's inner planes held. The barriers use this stack's line-up, HSE06 edges for the channel, and dielectric-dependent PBE0 edges for the vibrating glass. The channel is two mirrored halves, whose backs are capped with hydrogen and face each other across a gap.", "check_against_measurements": {"summary": "Barriers for holes were compared with 18 photoemission values from three groups, mostly of simple oxides on GaN. A change of insulator within one group's values was 0.63 eV off, against 1.03 eV for predicting no change, but among the metal oxides alone it was hardly better than predicting no change. Barriers for electrons failed the same check (1.6 eV off, no better than no change), and oxynitrides, the interface's own dipole and the other properties are unchecked.", "properties": {"barrier for holes": {"bar": "missed, with an error in a change of 0.63 eV, where 0.5 was allowed and predicting no change gives 1.03", "least_change_taken_as_resolved": "0.65 eV"}}, "failed": {"barrier for electrons": "an error in a change of 1.63 eV, against a bar of 0.50 and 1.60 for predicting no change"}}, "known_limit": "Against 12 measured cases on GaN and SiC, ten of this method's conduction edges were within about 0.8 eV, as often high as low. MgO's was about 3 eV too low, and that of an oxide of Al and Ti 1.5 eV too high. So a change in the barrier for electrons between insulators was no better than predicting none.", "caveats": ["By our own rule, a cell is partly crystallised if its cations' strongest Bragg peak is over half a perfect crystal's. Glassy ones have 0.15 to 0.4 of it, and some lie between.", "The hybrid's gaps of these glasses can miss those of real films by about 2 eV either way. Silica's is 9.9 eV against a measured 8.9 (Afanas'ev and Stesmans, 2000), and MgO's barriers on GaN are 2.3 eV for holes and 0.1 for electrons, against a measured 1.2 and 2.8 (Supardan and colleagues, 2019)."], "against_photoemission": "This very pair wasn't compared. In the check's Ta₂O₅ on GaN, the insulator's conduction edge over the channel's valence edge is 0.78 eV above one group's measured value, and the barrier for holes is 0.44 eV above one group's measured value. Nitrogen moves the valence edge, and this design may miss by another amount.", "quench_ps": 13.8, "partly_crystallised": false, "strongest_bragg_peak_of_the_cations": 0.201, "barriers_ev": {"electrons": 0.311, "holes": 0.037}, "r2scan_gap_at_one_k_point_ev": 1.985, "largest_force_left_ev_angstrom": 0.066, "structure_from_learned_potential": {"lattice_angstrom": [[9.567, 5.524, 0.0], [-9.567, 5.524, 0.0], [0.0, 0.0, 46.94]], "sites_fractional": [["Ga", 0.0053, 0.5101, 0.5968], ["Ga", 0.1721, 0.8431, 0.5992], ["Ga", 0.0038, 0.0052, 0.5967], ["Ga", 0.1712, 0.3477, 0.5976], ["Ga", 0.3368, 0.6767, 0.5958], ["Ga", 0.3387, 0.1764, 0.5995], ["Ga", 0.5023, 0.507, 0.5966], ["Ga", 0.6704, 0.8416, 0.5957], ["Ga", 0.5048, 0.013, 0.5986], ["Ga", 0.6737, 0.3435, 0.5968], ["Ga", 0.8409, 0.6706, 0.6001], ["Ga", 0.843, 0.1752, 0.5987], ["N", 0.1712, 0.6773, 0.5836], ["N", 0.3386, 0.0112, 0.5846], ["N", 0.1715, 0.177, 0.5859], ["N", 0.3372, 0.5096, 0.5828], ["N", 0.5028, 0.8451, 0.5839], ["N", 0.5038, 0.3405, 0.5841], ["N", 0.6734, 0.6727, 0.5851], ["N", 0.8379, 0.0072, 0.5839], ["N", 0.6754, 0.1746, 0.5849], ["N", 0.8384, 0.5077, 0.5831], ["N", 0.0019, 0.8383, 0.584], ["N", 0.0042, 0.3417, 0.5837], ["Ga", 0.1669, 0.6683, 0.5423], ["Ga", 0.3337, 0.0012, 0.543], ["Ga", 0.168, 0.1682, 0.543], ["Ga", 0.3336, 0.5009, 0.5418], ["Ga", 0.5, 0.8352, 0.5422], ["Ga", 0.5002, 0.3337, 0.5425], ["Ga", 0.6686, 0.6671, 0.5428], ["Ga", 0.8343, 0.0014, 0.5422], ["Ga", 0.6681, 0.1674, 0.5429], ["Ga", 0.8341, 0.5015, 0.5422], ["Ga", 0.9998, 0.833, 0.5428], ["Ga", 0.0003, 0.3342, 0.5424], ["N", 0.0, 0.5, 0.5288], ["N", 0.1667, 0.8333, 0.5288], ["N", 0.0, 0.0, 0.5288], ["N", 0.1667, 0.3333, 0.5288], ["N", 0.3333, 0.6667, 0.5288], ["N", 0.3333, 0.1667, 0.5288], ["N", 0.5, 0.5, 0.5288], ["N", 0.6667, 0.8333, 0.5288], ["N", 0.5, 0.0, 0.5288], ["N", 0.6667, 0.3333, 0.5288], ["N", 0.8333, 0.6667, 0.5288], ["N", 0.8333, 0.1667, 0.5288], ["Ga", 0.0, 0.5, 0.4871], ["Ga", 0.1667, 0.8333, 0.4871], ["Ga", 0.0, 0.0, 0.4871], ["Ga", 0.1667, 0.3333, 0.4871], ["Ga", 0.3333, 0.6667, 0.4871], ["Ga", 0.3333, 0.1667, 0.4871], ["Ga", 0.5, 0.5, 0.4871], ["Ga", 0.6667, 0.8333, 0.4871], ["Ga", 0.5, 0.0, 0.4871], ["Ga", 0.6667, 0.3333, 0.4871], ["Ga", 0.8333, 0.6667, 0.4871], ["Ga", 0.8333, 0.1667, 0.4871], ["N", 0.1667, 0.6667, 0.4734], ["N", 0.3333, 1.0, 0.4734], ["N", 0.1667, 0.1667, 0.4734], ["N", 0.3333, 0.5, 0.4734], ["N", 0.5, 0.8333, 0.4734], ["N", 0.5, 0.3333, 0.4734], ["N", 0.6667, 0.6667, 0.4734], ["N", 0.8333, 1.0, 0.4734], ["N", 0.6667, 0.1667, 0.4734], ["N", 0.8333, 0.5, 0.4734], ["N", 0.0, 0.8333, 0.4734], ["N", 1.0, 0.3333, 0.4734], ["Ga", 0.1667, 0.6667, 0.4317], ["Ga", 0.3333, 1.0, 0.4317], ["Ga", 0.1667, 0.1667, 0.4317], ["Ga", 0.3333, 0.5, 0.4317], ["Ga", 0.5, 0.8333, 0.4317], ["Ga", 0.5, 0.3333, 0.4317], ["Ga", 0.6667, 0.6667, 0.4317], ["Ga", 0.8333, 1.0, 0.4317], ["Ga", 0.6667, 0.1667, 0.4317], ["Ga", 0.8333, 0.5, 0.4317], ["Ga", 0.0, 0.8333, 0.4317], ["Ga", 1.0, 0.3333, 0.4317], ["N", 0.0, 0.5, 0.4181], ["N", 0.1667, 0.8333, 0.4181], ["N", 0.0, 0.0, 0.4181], ["N", 0.1667, 0.3333, 0.4181], ["N", 0.3333, 0.6667, 0.4181], ["N", 0.3333, 0.1667, 0.4181], ["N", 0.5, 0.5, 0.4181], ["N", 0.6667, 0.8333, 0.4181], ["N", 0.5, 0.0, 0.4181], ["N", 0.6667, 0.3333, 0.4181], ["N", 0.8333, 0.6667, 0.4181], ["N", 0.8333, 0.1667, 0.4181], ["Ga", 0.0, 0.5, 0.3764], ["Ga", 0.1667, 0.8333, 0.3764], ["Ga", 0.0, 0.0, 0.3764], ["Ga", 0.1667, 0.3333, 0.3764], ["Ga", 0.3333, 0.6667, 0.3764], ["Ga", 0.3333, 0.1667, 0.3764], ["Ga", 0.5, 0.5, 0.3764], ["Ga", 0.6667, 0.8333, 0.3764], ["Ga", 0.5, 0.0, 0.3764], ["Ga", 0.6667, 0.3333, 0.3764], ["Ga", 0.8333, 0.6667, 0.3764], ["Ga", 0.8333, 0.1667, 0.3764], ["N", 0.1667, 0.6667, 0.3628], ["N", 0.3333, 1.0, 0.3628], ["N", 0.1667, 0.1667, 0.3628], ["N", 0.3333, 0.5, 0.3628], ["N", 0.5, 0.8333, 0.3628], ["N", 0.5, 0.3333, 0.3628], ["N", 0.6667, 0.6667, 0.3628], ["N", 0.8333, 1.0, 0.3628], ["N", 0.6667, 0.1667, 0.3628], ["N", 0.8333, 0.5, 0.3628], ["N", 0.0, 0.8333, 0.3628], ["N", 1.0, 0.3333, 0.3628], ["H", 0.3333, 1.0, 0.341], ["H", 0.1667, 0.1667, 0.341], ["H", 0.3333, 0.5, 0.341], ["H", 0.5, 0.8333, 0.341], ["H", 0.6667, 0.6667, 0.341], ["H", 0.6667, 0.1667, 0.341], ["H", 0.8333, 0.5, 0.341], ["H", 0.0, 0.8333, 0.341], ["H", 1.0, 0.3333, 0.341], ["Ga", 0.9983, 0.5006, 0.0026], ["Ga", 0.1631, 0.8353, 0.0031], ["Ga", 0.9994, 0.0001, 0.9988], ["Ga", 0.1679, 0.334, 0.0019], ["Ga", 0.3265, 0.6711, 0.9956], ["Ga", 0.3356, 0.1699, 0.0002], ["Ga", 0.4977, 0.5018, 0.9991], ["Ga", 0.665, 0.8311, 0.0004], ["Ga", 0.4982, 0.0013, 0.9999], ["Ga", 0.6701, 0.3338, 0.9979], ["Ga", 0.8316, 0.6672, 0.0012], ["Ga", 0.8331, 0.1651, 0.0005], ["N", 0.166, 0.6689, 0.0143], ["N", 0.3336, 0.0032, 0.0142], ["N", 0.1663, 0.1649, 0.0137], ["N", 0.3319, 0.5068, 0.0122], ["N", 0.4963, 0.8322, 0.012], ["N", 0.5045, 0.3368, 0.013], ["N", 0.6637, 0.6649, 0.0144], ["N", 0.8323, 0.9978, 0.0134], ["N", 0.6664, 0.1665, 0.0127], ["N", 0.8302, 0.4995, 0.0138], ["N", 0.9966, 0.8353, 0.0148], ["N", 0.9989, 0.3323, 0.0144], ["Ga", 0.1678, 0.667, 0.0556], ["Ga", 0.334, 0.0012, 0.0556], ["Ga", 0.1665, 0.1656, 0.0553], ["Ga", 0.3339, 0.5022, 0.0545], ["Ga", 0.4988, 0.8324, 0.0544], ["Ga", 0.5014, 0.3343, 0.0547], ["Ga", 0.6661, 0.6662, 0.0554], ["Ga", 0.8335, 0.9993, 0.0551], ["Ga", 0.6666, 0.1669, 0.0549], ["Ga", 0.8322, 0.4996, 0.0554], ["Ga", 0.9993, 0.834, 0.0558], ["Ga", 0.9998, 0.3328, 0.0557], ["N", 0.0, 0.5, 0.069], ["N", 0.1667, 0.8333, 0.069], ["N", 0.0, 0.0, 0.069], ["N", 0.1667, 0.3333, 0.069], ["N", 0.3333, 0.6667, 0.069], ["N", 0.3333, 0.1667, 0.069], ["N", 0.5, 0.5, 0.069], ["N", 0.6667, 0.8333, 0.069], ["N", 0.5, 0.0, 0.069], ["N", 0.6667, 0.3333, 0.069], ["N", 0.8333, 0.6667, 0.069], ["N", 0.8333, 0.1667, 0.069], ["Ga", 0.0, 0.5, 0.1107], ["Ga", 0.1667, 0.8333, 0.1107], ["Ga", 0.0, 0.0, 0.1107], ["Ga", 0.1667, 0.3333, 0.1107], ["Ga", 0.3333, 0.6667, 0.1107], ["Ga", 0.3333, 0.1667, 0.1107], ["Ga", 0.5, 0.5, 0.1107], ["Ga", 0.6667, 0.8333, 0.1107], ["Ga", 0.5, 0.0, 0.1107], ["Ga", 0.6667, 0.3333, 0.1107], ["Ga", 0.8333, 0.6667, 0.1107], ["Ga", 0.8333, 0.1667, 0.1107], ["N", 0.1667, 0.6667, 0.1243], ["N", 0.3333, 1.0, 0.1243], ["N", 0.1667, 0.1667, 0.1243], ["N", 0.3333, 0.5, 0.1243], ["N", 0.5, 0.8333, 0.1243], ["N", 0.5, 0.3333, 0.1243], ["N", 0.6667, 0.6667, 0.1243], ["N", 0.8333, 1.0, 0.1243], ["N", 0.6667, 0.1667, 0.1243], ["N", 0.8333, 0.5, 0.1243], ["N", 0.0, 0.8333, 0.1243], ["N", 1.0, 0.3333, 0.1243], ["Ga", 0.1667, 0.6667, 0.166], ["Ga", 0.3333, 1.0, 0.166], ["Ga", 0.1667, 0.1667, 0.166], ["Ga", 0.3333, 0.5, 0.166], ["Ga", 0.5, 0.8333, 0.166], ["Ga", 0.5, 0.3333, 0.166], ["Ga", 0.6667, 0.6667, 0.166], ["Ga", 0.8333, 1.0, 0.166], ["Ga", 0.6667, 0.1667, 0.166], ["Ga", 0.8333, 0.5, 0.166], ["Ga", 0.0, 0.8333, 0.166], ["Ga", 1.0, 0.3333, 0.166], ["N", 0.0, 0.5, 0.1796], ["N", 0.1667, 0.8333, 0.1796], ["N", 0.0, 0.0, 0.1796], ["N", 0.1667, 0.3333, 0.1796], ["N", 0.3333, 0.6667, 0.1796], ["N", 0.3333, 0.1667, 0.1796], ["N", 0.5, 0.5, 0.1796], ["N", 0.6667, 0.8333, 0.1796], ["N", 0.5, 0.0, 0.1796], ["N", 0.6667, 0.3333, 0.1796], ["N", 0.8333, 0.6667, 0.1796], ["N", 0.8333, 0.1667, 0.1796], ["Ga", 0.0, 0.5, 0.2213], ["Ga", 0.1667, 0.8333, 0.2213], ["Ga", 0.0, 0.0, 0.2213], ["Ga", 0.1667, 0.3333, 0.2213], ["Ga", 0.3333, 0.6667, 0.2213], ["Ga", 0.3333, 0.1667, 0.2213], ["Ga", 0.5, 0.5, 0.2213], ["Ga", 0.6667, 0.8333, 0.2213], ["Ga", 0.5, 0.0, 0.2213], ["Ga", 0.6667, 0.3333, 0.2213], ["Ga", 0.8333, 0.6667, 0.2213], ["Ga", 0.8333, 0.1667, 0.2213], ["N", 0.1667, 0.6667, 0.235], ["N", 0.3333, 1.0, 0.235], ["N", 0.1667, 0.1667, 0.235], ["N", 0.3333, 0.5, 0.235], ["N", 0.5, 0.8333, 0.235], ["N", 0.5, 0.3333, 0.235], ["N", 0.6667, 0.6667, 0.235], ["N", 0.8333, 1.0, 0.235], ["N", 0.6667, 0.1667, 0.235], ["N", 0.8333, 0.5, 0.235], ["N", 0.0, 0.8333, 0.235], ["N", 1.0, 0.3333, 0.235], ["H", 0.3333, 1.0, 0.2567], ["H", 0.1667, 0.1667, 0.2567], ["H", 0.3333, 0.5, 0.2567], ["H", 0.5, 0.8333, 0.2567], ["H", 0.6667, 0.6667, 0.2567], ["H", 0.6667, 0.1667, 0.2567], ["H", 0.8333, 0.5, 0.2567], ["H", 0.0, 0.8333, 0.2567], ["H", 1.0, 0.3333, 0.2567], ["O", 0.336, 0.6811, 0.6365], ["N", 0.0172, 0.5162, 0.6371], ["O", 0.8639, 0.1487, 0.7908], ["Ta", 0.2301, 0.0973, 0.7898], ["O", 0.4487, 0.0525, 0.8591], ["Ta", 0.0128, 0.2037, 0.9403], ["N", 0.5012, 0.5056, 0.9584], ["N", 0.5719, 0.7025, 0.9029], ["Nb", 0.7235, 0.772, 0.8733], ["O", 0.1305, 0.8158, 0.8639], ["O", 0.363, 0.2044, 0.9615], ["N", 0.2159, 0.109, 0.8626], ["Nb", 0.1151, 0.5611, 0.9324], ["O", 0.7529, 0.1797, 0.9033], ["Nb", 0.3174, 0.3587, 0.6651], ["O", 0.8911, 0.1757, 0.637], ["Nb", 0.1876, 0.2459, 0.8755], ["O", 0.284, 0.3961, 0.8462], ["Ta", 0.2734, 0.9793, 0.8783], ["O", 0.8443, 0.1271, 0.6981], ["Ta", 0.1788, 0.5504, 0.6602], ["O", 0.8221, 0.5604, 0.6965], ["N", 0.2833, 0.6929, 0.955], ["O", 0.9934, 0.9939, 0.637], ["O", 0.64, 0.4712, 0.9202], ["N", 0.0563, 0.6882, 0.9166], ["O", 0.7167, 0.142, 0.8437], ["Ta", 0.386, 0.0346, 0.7304], ["N", 0.8274, 0.968, 0.8675], ["O", 0.6586, 0.7992, 0.9615], ["N", 0.6274, 0.4957, 0.7932], ["N", 0.165, 0.8694, 0.6379], ["O", 0.3726, 0.2268, 0.6393], ["O", 0.4144, 0.0907, 0.6931], ["Ta", 0.9572, 0.1102, 0.6663], ["Nb", 0.0403, 0.8782, 0.7354], ["Nb", 0.9873, 0.8284, 0.9394], ["O", 0.0237, 0.3614, 0.9223], ["O", 0.4686, 0.9923, 0.9606], ["O", 0.036, 0.0207, 0.7948], ["Nb", 0.8488, 0.301, 0.7106], ["O", 0.5785, 0.8369, 0.8575], ["Ta", 0.5788, 0.6112, 0.7656], ["N", 0.5463, 0.816, 0.6946], ["O", 0.3298, 0.2861, 0.7963], ["O", 0.4377, 0.5829, 0.7968], ["Ta", 0.4832, 0.4386, 0.8232], ["Ta", 0.7444, 0.8973, 0.7154], ["O", 0.1667, 0.3099, 0.9628], ["Nb", 0.8384, 0.9714, 0.7768], ["O", 0.1907, 0.3915, 0.6369], ["Ta", 0.6489, 0.5395, 0.7054], ["O", 0.316, 0.3313, 0.9066], ["N", 0.6918, 0.71, 0.7299], ["Nb", 0.6537, 0.6636, 0.9379], ["Nb", 0.8382, 0.1414, 0.8709], ["N", 0.8702, 0.6605, 0.6414], ["N", 0.3315, 0.6642, 0.8423], ["Ta", 0.446, 0.3392, 0.9335], ["O", 0.8686, 0.9224, 0.6827], ["O", 0.2455, 0.5652, 0.8979], ["Nb", 0.5286, 0.2127, 0.6598], ["Ta", 0.3159, 0.8748, 0.9389], ["O", 0.6373, 0.2488, 0.8001], ["Ta", 0.5182, 0.6909, 0.6576], ["O", 0.3664, 0.8576, 0.7341], ["Ta", 0.4086, 0.7213, 0.8846], ["N", 0.6869, 0.3615, 0.6373], ["O", 0.8367, 0.683, 0.8636], ["O", 0.0276, 0.14, 0.9028], ["O", 0.5221, 0.9269, 0.8081], ["N", 0.9187, 0.9546, 0.7412], ["O", 0.9908, 0.4329, 0.6874], ["O", 0.5857, 0.6296, 0.8425], ["N", 0.6906, 0.7969, 0.7896], ["O", 0.7008, 0.3229, 0.9584], ["O", 0.6388, 0.8363, 0.6343], ["Nb", 0.5099, 0.7513, 0.8207], ["N", 0.2304, 0.0386, 0.7497], ["O", 0.5132, 0.0707, 0.6374], ["O", 0.0223, 0.3115, 0.7418], ["O", 0.4226, 0.6203, 0.7434], ["O", 0.7071, 0.9795, 0.7468], ["O", 0.2193, 0.6817, 0.6898], ["O", 0.0676, 0.8468, 0.6967], ["O", 0.8357, 0.455, 0.8943], ["O", 0.5173, 0.3221, 0.8424], ["O", 0.4707, 0.5215, 0.6351], ["O", 0.854, 0.15, 0.9618], ["O", 0.9914, 0.7355, 0.7572], ["O", 0.1548, 0.8567, 0.964], ["Ta", 0.9657, 0.6331, 0.8778], ["Ta", 0.5379, 0.0918, 0.8237], ["N", 0.0947, 0.4521, 0.8009], ["O", 0.0018, 0.5035, 0.9639], ["O", 0.3466, 0.0418, 0.8069], ["O", 0.4917, 0.378, 0.6837], ["N", 0.8448, 0.6964, 0.9609], ["Ta", 0.6508, 0.3615, 0.7669], ["Nb", 0.9523, 0.3306, 0.7744], ["Nb", 0.3782, 0.7036, 0.7137], ["O", 0.8463, 0.7974, 0.9109], ["O", 0.5296, 0.1727, 0.7506], ["O", 0.2237, 0.9759, 0.9171], ["N", 0.5699, 0.4439, 0.7413], ["N", 0.3768, 0.8623, 0.9], ["N", 0.3376, 0.5315, 0.6835], ["Ta", 0.8504, 0.4855, 0.6592], ["O", 0.6485, 0.6568, 0.6752], ["N", 0.7045, 0.287, 0.6887], ["O", 0.5075, 0.216, 0.9123], ["O", 0.0325, 0.5427, 0.8536], ["Ta", 0.013, 0.8423, 0.6571], ["Ta", 0.6998, 0.3136, 0.9187], ["Ta", 0.1532, 0.4801, 0.8383], ["N", 0.1464, 0.2142, 0.6791], ["N", 0.8226, 0.3753, 0.7514], ["O", 0.0063, 0.0038, 0.9575], ["O", 0.0274, 0.2836, 0.8581]]}, "structure_after_r2scan": {"lattice_angstrom": [[9.567, 5.524, 0.0], [-9.567, 5.524, 0.0], [0.0, 0.0, 46.94]], "sites_fractional": [["Ga", 0.0041, 0.5055, 0.5964], ["Ga", 0.1707, 0.8393, 0.5994], ["Ga", 0.0004, 0.9997, 0.597], ["Ga", 0.1687, 0.3418, 0.5974], ["Ga", 0.3346, 0.6715, 0.597], ["Ga", 0.3373, 0.1718, 0.5995], ["Ga", 0.4992, 0.5016, 0.5968], ["Ga", 0.6679, 0.8357, 0.5962], ["Ga", 0.5031, 0.0083, 0.5987], ["Ga", 0.6713, 0.3381, 0.5975], ["Ga", 0.8389, 0.6657, 0.5999], ["Ga", 0.8403, 0.1697, 0.5987], ["N", 0.1709, 0.6739, 0.5838], ["N", 0.3369, 0.007, 0.5847], ["N", 0.1691, 0.1714, 0.5859], ["N", 0.3349, 0.5056, 0.5829], ["N", 0.5007, 0.84, 0.5845], ["N", 0.5024, 0.3363, 0.5842], ["N", 0.671, 0.6674, 0.585], ["N", 0.835, 0.0018, 0.5839], ["N", 0.6733, 0.1702, 0.5849], ["N", 0.8363, 0.5028, 0.5833], ["N", 0.0004, 0.8341, 0.584], ["N", 0.0019, 0.3364, 0.5836], ["Ga", 0.1673, 0.6682, 0.5425], ["Ga", 0.3335, 0.0008, 0.5431], ["Ga", 0.1675, 0.1674, 0.5431], ["Ga", 0.3333, 0.5008, 0.542], ["Ga", 0.4995, 0.8345, 0.5426], ["Ga", 0.5002, 0.3333, 0.5426], ["Ga", 0.6682, 0.6664, 0.5429], ["Ga", 0.8338, 0.0006, 0.5424], ["Ga", 0.6678, 0.167, 0.543], ["Ga", 0.8336, 0.5008, 0.5423], ["Ga", 0.9997, 0.8325, 0.5428], ["Ga", 1.0, 0.3335, 0.5423], ["N", 0.0, 0.5, 0.5288], ["N", 0.1667, 0.8333, 0.5288], ["N", 0.0, 0.0, 0.5288], ["N", 0.1667, 0.3333, 0.5288], ["N", 0.3333, 0.6667, 0.5288], ["N", 0.3333, 0.1667, 0.5288], ["N", 0.5, 0.5, 0.5288], ["N", 0.6667, 0.8333, 0.5288], ["N", 0.5, 0.0, 0.5288], ["N", 0.6667, 0.3333, 0.5288], ["N", 0.8333, 0.6667, 0.5288], ["N", 0.8333, 0.1667, 0.5288], ["Ga", 0.0, 0.5, 0.4871], ["Ga", 0.1667, 0.8333, 0.4871], ["Ga", 0.0, 0.0, 0.4871], ["Ga", 0.1667, 0.3333, 0.4871], ["Ga", 0.3333, 0.6667, 0.4871], ["Ga", 0.3333, 0.1667, 0.4871], ["Ga", 0.5, 0.5, 0.4871], ["Ga", 0.6667, 0.8333, 0.4871], ["Ga", 0.5, 0.0, 0.4871], ["Ga", 0.6667, 0.3333, 0.4871], ["Ga", 0.8333, 0.6667, 0.4871], ["Ga", 0.8333, 0.1667, 0.4871], ["N", 0.1667, 0.6667, 0.4734], ["N", 0.3333, 1.0, 0.4734], ["N", 0.1667, 0.1667, 0.4734], ["N", 0.3333, 0.5, 0.4734], ["N", 0.5, 0.8333, 0.4734], ["N", 0.5, 0.3333, 0.4734], ["N", 0.6667, 0.6667, 0.4734], ["N", 0.8333, 1.0, 0.4734], ["N", 0.6667, 0.1667, 0.4734], ["N", 0.8333, 0.5, 0.4734], ["N", 0.0, 0.8333, 0.4734], ["N", 1.0, 0.3333, 0.4734], ["Ga", 0.1667, 0.6667, 0.4317], ["Ga", 0.3333, 1.0, 0.4317], ["Ga", 0.1667, 0.1667, 0.4317], ["Ga", 0.3333, 0.5, 0.4317], ["Ga", 0.5, 0.8333, 0.4317], ["Ga", 0.5, 0.3333, 0.4317], ["Ga", 0.6667, 0.6667, 0.4317], ["Ga", 0.8333, 1.0, 0.4317], ["Ga", 0.6667, 0.1667, 0.4317], ["Ga", 0.8333, 0.5, 0.4317], ["Ga", 0.0, 0.8333, 0.4317], ["Ga", 1.0, 0.3333, 0.4317], ["N", 0.0, 0.5, 0.4181], ["N", 0.1667, 0.8333, 0.4181], ["N", 0.0, 0.0, 0.4181], ["N", 0.1667, 0.3333, 0.4181], ["N", 0.3333, 0.6667, 0.4181], ["N", 0.3333, 0.1667, 0.4181], ["N", 0.5, 0.5, 0.4181], ["N", 0.6667, 0.8333, 0.4181], ["N", 0.5, 0.0, 0.4181], ["N", 0.6667, 0.3333, 0.4181], ["N", 0.8333, 0.6667, 0.4181], ["N", 0.8333, 0.1667, 0.4181], ["Ga", 0.0, 0.5, 0.3764], ["Ga", 0.1667, 0.8333, 0.3764], ["Ga", 0.0, 0.0, 0.3764], ["Ga", 0.1667, 0.3333, 0.3764], ["Ga", 0.3333, 0.6667, 0.3764], ["Ga", 0.3333, 0.1667, 0.3764], ["Ga", 0.5, 0.5, 0.3764], ["Ga", 0.6667, 0.8333, 0.3764], ["Ga", 0.5, 0.0, 0.3764], ["Ga", 0.6667, 0.3333, 0.3764], ["Ga", 0.8333, 0.6667, 0.3764], ["Ga", 0.8333, 0.1667, 0.3764], ["N", 0.1667, 0.6667, 0.3628], ["N", 0.3333, 1.0, 0.3628], ["N", 0.1667, 0.1667, 0.3628], ["N", 0.3333, 0.5, 0.3628], ["N", 0.5, 0.8333, 0.3628], ["N", 0.5, 0.3333, 0.3628], ["N", 0.6667, 0.6667, 0.3628], ["N", 0.8333, 1.0, 0.3628], ["N", 0.6667, 0.1667, 0.3628], ["N", 0.8333, 0.5, 0.3628], ["N", 0.0, 0.8333, 0.3628], ["N", 1.0, 0.3333, 0.3628], ["H", 0.3333, 1.0, 0.341], ["H", 0.1667, 0.1667, 0.341], ["H", 0.3333, 0.5, 0.341], ["H", 0.5, 0.8333, 0.341], ["H", 0.6667, 0.6667, 0.341], ["H", 0.6667, 0.1667, 0.341], ["H", 0.8333, 0.5, 0.341], ["H", 0.0, 0.8333, 0.341], ["H", 1.0, 0.3333, 0.341], ["Ga", 0.998, 0.4967, 0.0025], ["Ga", 0.1616, 0.8308, 0.0026], ["Ga", 0.9984, 0.996, 0.9986], ["Ga", 0.1653, 0.3297, 0.0014], ["Ga", 0.3248, 0.6661, 0.9956], ["Ga", 0.3346, 0.1658, 0.0004], ["Ga", 0.4958, 0.4964, 0.999], ["Ga", 0.6634, 0.8262, 0.9997], ["Ga", 0.4965, 0.9963, 0.9996], ["Ga", 0.6694, 0.3289, 0.9979], ["Ga", 0.8304, 0.6628, 0.001], ["Ga", 0.8315, 0.1607, 0.0006], ["N", 0.1649, 0.6654, 0.0144], ["N", 0.332, 0.9985, 0.014], ["N", 0.1654, 0.1617, 0.0136], ["N", 0.3301, 0.5019, 0.0121], ["N", 0.4955, 0.828, 0.0119], ["N", 0.5038, 0.3325, 0.013], ["N", 0.6625, 0.6606, 0.0142], ["N", 0.831, 0.9929, 0.0133], ["N", 0.6646, 0.1616, 0.0128], ["N", 0.8296, 0.4954, 0.0137], ["N", 0.9958, 0.8319, 0.0145], ["N", 0.9973, 0.3278, 0.0145], ["Ga", 0.1676, 0.6666, 0.0555], ["Ga", 0.3337, 0.0004, 0.0554], ["Ga", 0.1663, 0.1653, 0.0552], ["Ga", 0.3335, 0.5016, 0.0544], ["Ga", 0.4988, 0.8319, 0.0542], ["Ga", 0.5014, 0.3339, 0.0547], ["Ga", 0.6659, 0.6658, 0.0553], ["Ga", 0.8332, 0.9985, 0.055], ["Ga", 0.6662, 0.1662, 0.0549], ["Ga", 0.8321, 0.4992, 0.0553], ["Ga", 0.9992, 0.8337, 0.0557], ["Ga", 0.9997, 0.3323, 0.0557], ["N", 0.0, 0.5, 0.069], ["N", 0.1667, 0.8333, 0.069], ["N", 0.0, 0.0, 0.069], ["N", 0.1667, 0.3333, 0.069], ["N", 0.3333, 0.6667, 0.069], ["N", 0.3333, 0.1667, 0.069], ["N", 0.5, 0.5, 0.069], ["N", 0.6667, 0.8333, 0.069], ["N", 0.5, 0.0, 0.069], ["N", 0.6667, 0.3333, 0.069], ["N", 0.8333, 0.6667, 0.069], ["N", 0.8333, 0.1667, 0.069], ["Ga", 0.0, 0.5, 0.1107], ["Ga", 0.1667, 0.8333, 0.1107], ["Ga", 0.0, 0.0, 0.1107], ["Ga", 0.1667, 0.3333, 0.1107], ["Ga", 0.3333, 0.6667, 0.1107], ["Ga", 0.3333, 0.1667, 0.1107], ["Ga", 0.5, 0.5, 0.1107], ["Ga", 0.6667, 0.8333, 0.1107], ["Ga", 0.5, 0.0, 0.1107], ["Ga", 0.6667, 0.3333, 0.1107], ["Ga", 0.8333, 0.6667, 0.1107], ["Ga", 0.8333, 0.1667, 0.1107], ["N", 0.1667, 0.6667, 0.1243], ["N", 0.3333, 1.0, 0.1243], ["N", 0.1667, 0.1667, 0.1243], ["N", 0.3333, 0.5, 0.1243], ["N", 0.5, 0.8333, 0.1243], ["N", 0.5, 0.3333, 0.1243], ["N", 0.6667, 0.6667, 0.1243], ["N", 0.8333, 1.0, 0.1243], ["N", 0.6667, 0.1667, 0.1243], ["N", 0.8333, 0.5, 0.1243], ["N", 0.0, 0.8333, 0.1243], ["N", 1.0, 0.3333, 0.1243], ["Ga", 0.1667, 0.6667, 0.166], ["Ga", 0.3333, 1.0, 0.166], ["Ga", 0.1667, 0.1667, 0.166], ["Ga", 0.3333, 0.5, 0.166], ["Ga", 0.5, 0.8333, 0.166], ["Ga", 0.5, 0.3333, 0.166], ["Ga", 0.6667, 0.6667, 0.166], ["Ga", 0.8333, 1.0, 0.166], ["Ga", 0.6667, 0.1667, 0.166], ["Ga", 0.8333, 0.5, 0.166], ["Ga", 0.0, 0.8333, 0.166], ["Ga", 1.0, 0.3333, 0.166], ["N", 0.0, 0.5, 0.1796], ["N", 0.1667, 0.8333, 0.1796], ["N", 0.0, 0.0, 0.1796], ["N", 0.1667, 0.3333, 0.1796], ["N", 0.3333, 0.6667, 0.1796], ["N", 0.3333, 0.1667, 0.1796], ["N", 0.5, 0.5, 0.1796], ["N", 0.6667, 0.8333, 0.1796], ["N", 0.5, 0.0, 0.1796], ["N", 0.6667, 0.3333, 0.1796], ["N", 0.8333, 0.6667, 0.1796], ["N", 0.8333, 0.1667, 0.1796], ["Ga", 0.0, 0.5, 0.2213], ["Ga", 0.1667, 0.8333, 0.2213], ["Ga", 0.0, 0.0, 0.2213], ["Ga", 0.1667, 0.3333, 0.2213], ["Ga", 0.3333, 0.6667, 0.2213], ["Ga", 0.3333, 0.1667, 0.2213], ["Ga", 0.5, 0.5, 0.2213], ["Ga", 0.6667, 0.8333, 0.2213], ["Ga", 0.5, 0.0, 0.2213], ["Ga", 0.6667, 0.3333, 0.2213], ["Ga", 0.8333, 0.6667, 0.2213], ["Ga", 0.8333, 0.1667, 0.2213], ["N", 0.1667, 0.6667, 0.235], ["N", 0.3333, 1.0, 0.235], ["N", 0.1667, 0.1667, 0.235], ["N", 0.3333, 0.5, 0.235], ["N", 0.5, 0.8333, 0.235], ["N", 0.5, 0.3333, 0.235], ["N", 0.6667, 0.6667, 0.235], ["N", 0.8333, 1.0, 0.235], ["N", 0.6667, 0.1667, 0.235], ["N", 0.8333, 0.5, 0.235], ["N", 0.0, 0.8333, 0.235], ["N", 1.0, 0.3333, 0.235], ["H", 0.3333, 1.0, 0.2567], ["H", 0.1667, 0.1667, 0.2567], ["H", 0.3333, 0.5, 0.2567], ["H", 0.5, 0.8333, 0.2567], ["H", 0.6667, 0.6667, 0.2567], ["H", 0.6667, 0.1667, 0.2567], ["H", 0.8333, 0.5, 0.2567], ["H", 0.0, 0.8333, 0.2567], ["H", 1.0, 0.3333, 0.2567], ["O", 0.3313, 0.6651, 0.6377], ["N", 0.0165, 0.5098, 0.6365], ["O", 0.863, 0.1207, 0.7896], ["Ta", 0.219, 0.0542, 0.7918], ["O", 0.4414, 0.03, 0.8595], ["Ta", 0.0038, 0.1897, 0.9402], ["N", 0.495, 0.491, 0.9585], ["N", 0.5675, 0.6799, 0.9026], ["Nb", 0.7148, 0.747, 0.8728], ["O", 0.1194, 0.7868, 0.8629], ["O", 0.3584, 0.1916, 0.9616], ["N", 0.202, 0.0801, 0.8627], ["Nb", 0.1114, 0.5428, 0.9318], ["O", 0.7413, 0.1525, 0.9039], ["Nb", 0.309, 0.3401, 0.665], ["O", 0.8824, 0.1627, 0.6369], ["Nb", 0.1788, 0.2209, 0.8755], ["O", 0.2746, 0.3675, 0.8458], ["Ta", 0.2615, 0.9504, 0.8772], ["O", 0.8336, 0.1119, 0.6982], ["Ta", 0.1683, 0.5288, 0.6602], ["O", 0.8189, 0.5418, 0.6963], ["N", 0.2818, 0.6821, 0.9553], ["O", 0.9805, 0.9766, 0.6368], ["O", 0.6361, 0.4572, 0.921], ["N", 0.045, 0.6606, 0.9156], ["O", 0.7081, 0.1118, 0.8432], ["Ta", 0.3777, 0.0055, 0.7302], ["N", 0.8198, 0.9461, 0.8672], ["O", 0.6546, 0.7849, 0.9612], ["N", 0.6128, 0.462, 0.7941], ["N", 0.1578, 0.8578, 0.6383], ["O", 0.3669, 0.2118, 0.6391], ["O", 0.3998, 0.0653, 0.6928], ["Ta", 0.9428, 0.0924, 0.6666], ["Nb", 0.0333, 0.8484, 0.7362], ["Nb", 0.9823, 0.8171, 0.9385], ["O", 0.0078, 0.3438, 0.9214], ["O", 0.4651, 0.981, 0.9604], ["O", 0.0229, 0.9764, 0.7957], ["Nb", 0.8364, 0.2826, 0.7107], ["O", 0.5697, 0.8091, 0.8573], ["Ta", 0.5668, 0.5776, 0.7664], ["N", 0.537, 0.7868, 0.6951], ["O", 0.3253, 0.243, 0.7986], ["O", 0.4245, 0.549, 0.7972], ["Ta", 0.4704, 0.4065, 0.8252], ["Ta", 0.7327, 0.8648, 0.7162], ["O", 0.1573, 0.3026, 0.9623], ["Nb", 0.8332, 0.9395, 0.7775], ["O", 0.1821, 0.3769, 0.6368], ["Ta", 0.6408, 0.5106, 0.7054], ["O", 0.3055, 0.3052, 0.9068], ["N", 0.6767, 0.6757, 0.7298], ["Nb", 0.6493, 0.6458, 0.9383], ["Nb", 0.8314, 0.1172, 0.8715], ["N", 0.8658, 0.6496, 0.641], ["N", 0.3215, 0.6362, 0.8433], ["Ta", 0.4419, 0.3231, 0.9332], ["O", 0.86, 0.9051, 0.6832], ["O", 0.2449, 0.5409, 0.8994], ["Nb", 0.5201, 0.1949, 0.6612], ["Ta", 0.3128, 0.8595, 0.9391], ["O", 0.6015, 0.2096, 0.8015], ["Ta", 0.5154, 0.6732, 0.6584], ["O", 0.3616, 0.8304, 0.7342], ["Ta", 0.4019, 0.6989, 0.8845], ["N", 0.6824, 0.3482, 0.638], ["O", 0.8268, 0.6582, 0.8628], ["O", 0.0154, 0.1235, 0.9027], ["O", 0.5115, 0.8901, 0.807], ["N", 0.9074, 0.9199, 0.7415], ["O", 0.9738, 0.4137, 0.6858], ["O", 0.5741, 0.6013, 0.8426], ["N", 0.6794, 0.7637, 0.7893], ["O", 0.6981, 0.3093, 0.9587], ["O", 0.6357, 0.8163, 0.6347], ["Nb", 0.4979, 0.7167, 0.8206], ["N", 0.2233, 0.0023, 0.7512], ["O", 0.5091, 0.0579, 0.6374], ["O", 0.0158, 0.2947, 0.7401], ["O", 0.4101, 0.585, 0.7438], ["O", 0.6988, 0.9484, 0.7471], ["O", 0.2087, 0.6512, 0.6916], ["O", 0.0612, 0.8271, 0.697], ["O", 0.8198, 0.4277, 0.8928], ["O", 0.5142, 0.3153, 0.8494], ["O", 0.4614, 0.5023, 0.6353], ["O", 0.847, 0.1381, 0.962], ["O", 0.975, 0.6963, 0.7554], ["O", 0.1496, 0.8421, 0.9633], ["Ta", 0.954, 0.6058, 0.8769], ["Ta", 0.528, 0.0517, 0.8243], ["N", 0.0886, 0.4258, 0.8007], ["O", 0.0034, 0.4909, 0.9642], ["O", 0.3241, 0.9889, 0.8096], ["O", 0.4809, 0.3531, 0.684], ["N", 0.8422, 0.6857, 0.9607], ["Ta", 0.6359, 0.3287, 0.7678], ["Nb", 0.9478, 0.3042, 0.7737], ["Nb", 0.3679, 0.6726, 0.7147], ["O", 0.8448, 0.7819, 0.9099], ["O", 0.5243, 0.1406, 0.7499], ["O", 0.2126, 0.9499, 0.9158], ["N", 0.5626, 0.4134, 0.7415], ["N", 0.3673, 0.8385, 0.8998], ["N", 0.333, 0.5093, 0.6839], ["Ta", 0.8472, 0.4773, 0.6584], ["O", 0.6417, 0.6301, 0.6752], ["N", 0.6849, 0.2622, 0.6906], ["O", 0.503, 0.1989, 0.9131], ["O", 0.0214, 0.5132, 0.8536], ["Ta", 0.0069, 0.8313, 0.6577], ["Ta", 0.6947, 0.2909, 0.919], ["Ta", 0.1431, 0.4526, 0.8382], ["N", 0.1341, 0.1959, 0.678], ["N", 0.8105, 0.3452, 0.7536], ["O", 0.002, 0.9936, 0.9575], ["O", 0.0197, 0.2563, 0.8571]]}, "definitions": "The barrier for holes is the channel's valence edge less the insulator's, and that for electrons is the insulator's conduction edge less the channel's. By our own rule, the glass's valence edge passes over one filled level for every 20 anions, which in oxides usually puts it 0.2 to 0.7 eV under the highest, and with nitrogen can put it further. Its conduction edge passes over up to as many empty levels that are spread over fewer than ten atoms.", "run_times": ["r²SCAN and HSE06 on the channel's crystal (4 atoms): 11 s on 16 vCPUs (Intel Xeon).", "melt, quench and vibrations of the glass with PET-MAD, 6 runs (95 atoms): 1,783 to 2,959 s each on 4 vCPUs (AMD EPYC).", "r²SCAN relaxation of the glass in the DFT code, 6 runs (95 atoms): 259 to 1,347 s each on 16 vCPUs (Intel Xeon).", "levels of the glass in the DFT code, once with HSE06 and twice with dielectric-dependent PBE0, 6 runs (95 atoms): 275 to 413 s each on 16 vCPUs (Intel Xeon).", "melt and quench of the insulator on the channel with PET-MAD, 10 runs (287 atoms): 957 to 2,280 s each on 16 vCPUs (AMD EPYC, Intel Xeon).", "r²SCAN relaxation of the stack in the DFT code, 10 runs (377 atoms): 342 to 1,362 s each on 16 vCPUs (Intel Xeon)."]}